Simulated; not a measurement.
{"material": "amorphous Hf₀.₇Mg₀.₃O₁.₇ on monolayer WSe₂", "family": "amorphous insulators on monolayer channels", "design": {"channel": "WSe2", "host": "Hf", "guest": "Mg", "share": 0.3, "nitrogen": 0}, "what": "one periodic stack of amorphous Hf₀.₇Mg₀.₃O₁.₇ and monolayer WSe₂, with two interfaces", "formula": "Hf33Mg14W12H8O84Se24", "method": "A stack is periodic, with one perfect trigonal prismatic sheet of 12 formula units between the two faces of a film of the insulator. The film was melted and quenched alone by the learned potential PET-MAD, with every mass set to 25 u, and four hydrogens on each face, which extra anions balance (two H₂O in an oxide). Restraints kept it within 21 Å, the anions apart, and each hydrogen on an anion near its face. That potential, with D3's dispersion, laid the sheet on the film and set the stack's height. Then r²SCAN+rVV10 relaxed its atoms for up to about eight steps at Γ, and r²SCAN at one other k-point lined up the sheet and the film's middle by the potentials at their atoms. The insulator's edges are medians over 6 cells of the glass alone, which PET-MAD quenched and r²SCAN relaxed. They are from PBE0 with 1/ε∞ of exact exchange, in one snapshot of PET-MAD's zero-point and 300 K vibrations. The sheet is cut from the 2H crystal, as r²SCAN+rVV10 relaxes that. Its edges are the free sheet's in HSE06, each moved as spin–orbit coupling moves r²SCAN's. The code is our DFT code, but for the crystal, the spin–orbit shifts and the glass's ε∞, which are VASP's.", "check_against_measurements": {"summary": "This method failed its check, against 20 barriers for holes by photoemission on MoS₂ and WS₂ of one or more layers. A change of insulator was 1.31 eV off (root mean square), where 0.5 was allowed and predicting no change gives 1.28. The values were 1.0 eV off, and the worst, one each of TiO₂ and ZnO, 2.5 eV. Three changes of channel on silica were 0.95 eV off, against 0.57. Six conduction edges by internal photoemission were from 0.4 eV too low to 1.4 eV too high. These figures are from before hydrogen was tethered to the anions in the melt. The channel's gap, which the barrier for electrons subtracts, is unchecked, as are the density, the permittivity and the bonds.", "properties": {}}, "caveats": ["The barriers rest on the dipoles of the film's faces, which the potential and the assumed amount of hydrogen set, and the standard errors leave that out. The potential feels no long-range field, and nothing keeps a film unpolarised. So a stack's barriers are for the film's middle, between faces whose own can differ by 2 eV. An insulator that is grown on a sheet may meet it quite differently, and its screening of the sheet's gap isn't included.", "A stack has a gap if r²SCAN gives it over 0.3 eV at its one k-point. The others are averaged in, and the mean is unsound if they are the majority.", "By our own rule, a cell is partly crystallised if its cations' strongest Bragg peak is over half a perfect crystal's. Glassy ones have 0.15 to 0.4 of it, and some lie between.", "The hybrid's gaps of these glasses can miss those of real films by about 2 eV either way. Silica's is 9.9 eV against a measured 8.9 (Afanas'ev and Stesmans, 2000).", "The quick quench leaves defects in some films, such as molecules of water, or silicon with under four anions."], "this_stack": {"electron_barrier_ev": 1.99, "hole_barrier_ev": 2.334, "r2scan_gap_at_one_k_point_ev": 2.273}, "mean_of_all_stacks": {"electron_barrier_ev": 1.982, "hole_barrier_ev": 2.342, "percent_with_a_gap": 100.0}, "partly_crystallised": false, "strongest_bragg_peak_of_the_cations": 0.223, "closest_pair_across_without_hydrogen": {"atoms": "Se–O", "angstrom": 2.91}, "hydrogens_on_no_anion": 0, "oxygens_with_two_or_more_hydrogens": 0, "quench_ps": 14.7, "structure_from_learned_potential": {"lattice_angstrom": [[11.424, 0.0, 0.0], [-5.712, 9.894, 0.0], [0.0, 0.0, 23.917]], "sites_fractional": [["W", 0.1706, 0.6714, 0.0646], ["Se", 0.8345, 0.3364, 0.9946], ["Se", 0.8336, 0.3347, 0.1332], ["W", 0.3351, 0.0037, 0.0642], ["Se", 0.0017, 0.6686, 0.997], ["Se", 0.0013, 0.6715, 0.133], ["W", 0.1679, 0.1696, 0.0642], ["Se", 0.8334, 0.8366, 0.9957], ["Se", 0.8346, 0.8373, 0.1342], ["W", 0.3361, 0.5037, 0.0642], ["Se", 0.0011, 0.1693, 0.9946], ["Se", 0.0007, 0.1694, 0.1334], ["W", 0.5015, 0.8368, 0.0644], ["Se", 0.169, 0.5038, 0.9948], ["Se", 0.1692, 0.5038, 0.1326], ["W", 0.5014, 0.3361, 0.0643], ["Se", 0.1678, 0.003, 0.9945], ["Se", 0.1683, 0.0039, 0.134], ["W", 0.6675, 0.6698, 0.0649], ["Se", 0.3349, 0.3366, 0.9947], ["Se", 0.3348, 0.3365, 0.1337], ["W", 0.8336, 0.0033, 0.0643], ["Se", 0.502, 0.67, 0.9948], ["Se", 0.5016, 0.6704, 0.1344], ["W", 0.6668, 0.1685, 0.0637], ["Se", 0.3352, 0.8368, 0.9946], ["Se", 0.3355, 0.8379, 0.1342], ["W", 0.8327, 0.5016, 0.0647], ["Se", 0.5011, 0.17, 0.9942], ["Se", 0.5015, 0.1695, 0.1338], ["W", 0.0015, 0.8387, 0.0644], ["Se", 0.6682, 0.5036, 0.995], ["Se", 0.6676, 0.5024, 0.134], ["W", 0.0012, 0.3357, 0.0639], ["Se", 0.6675, 0.0022, 0.9939], ["Se", 0.6674, 0.0033, 0.1341], ["O", 0.547, 0.2764, 0.5454], ["O", 0.5673, 0.9328, 0.4434], ["O", 0.9887, 0.6622, 0.4372], ["Mg", 0.2043, 0.5285, 0.7687], ["O", 0.7191, 0.2383, 0.6009], ["Hf", 0.3343, 0.4089, 0.4087], ["Hf", 0.8001, 0.3576, 0.4015], ["O", 0.7682, 0.6086, 0.7881], ["Mg", 0.4277, 0.3445, 0.5832], ["Hf", 0.5444, 0.9942, 0.7222], ["Hf", 0.1189, 0.8042, 0.3808], ["O", 0.2438, 0.0014, 0.356], ["O", 0.4457, 0.9103, 0.646], ["O", 0.8912, 0.9867, 0.7104], ["O", 0.6889, 0.9904, 0.6619], ["O", 0.7961, 0.5555, 0.5785], ["O", 0.5172, 0.7586, 0.3696], ["O", 0.609, 0.8912, 0.7695], ["Hf", 0.5256, 0.2865, 0.4623], ["Hf", 0.5853, 0.8732, 0.5938], ["O", 0.4679, 0.4902, 0.344], ["Hf", 0.3796, 0.8993, 0.4807], ["O", 0.1653, 0.6367, 0.6274], ["O", 0.7256, 0.2513, 0.4795], ["Hf", 0.7226, 0.6783, 0.5611], ["O", 0.2347, 0.1202, 0.845], ["Hf", 0.2523, 0.7624, 0.6941], ["O", 0.7223, 0.8727, 0.2966], ["O", 0.0182, 0.5295, 0.24], ["O", 0.3895, 0.2631, 0.3904], ["O", 0.7342, 0.8129, 0.6197], ["O", 0.7124, 0.7026, 0.3734], ["O", 0.6566, 0.7452, 0.8474], ["O", 0.9537, 0.1961, 0.4745], ["Mg", 0.6998, 0.8353, 0.703], ["O", 0.7859, 0.7343, 0.4814], ["O", 0.2084, 0.1051, 0.7309], ["O", 0.3666, 0.6844, 0.7225], ["O", 0.084, 0.2709, 0.7869], ["O", 0.2658, 0.7564, 0.4165], ["O", 0.1899, 0.8995, 0.4634], ["Mg", 0.3611, 0.7729, 0.3428], ["Hf", 0.8942, 0.1312, 0.7693], ["Mg", 0.6494, 0.9751, 0.3594], ["O", 0.0261, 0.8508, 0.7754], ["Hf", 0.0012, 0.2533, 0.3914], ["O", 0.0165, 0.249, 0.5815], ["Mg", 0.9494, 0.6122, 0.2931], ["O", 0.1442, 0.6773, 0.3236], ["O", 0.9141, 0.7152, 0.6751], ["O", 0.7881, 0.9486, 0.4123], ["O", 0.1525, 0.2223, 0.4236], ["Mg", 0.9897, 0.8297, 0.4821], ["O", 0.3625, 0.6403, 0.2823], ["O", 0.9573, 0.7942, 0.8911], ["Mg", 0.6974, 0.9313, 0.8452], ["Hf", 0.5912, 0.4224, 0.3163], ["O", 0.1937, 0.4372, 0.6905], ["Mg", 0.9115, 0.6017, 0.7394], ["Mg", 0.7696, 0.3857, 0.5426], ["O", 0.453, 0.2886, 0.7717], ["O", 0.71, 0.4502, 0.453], ["O", 0.2123, 0.4544, 0.4801], ["O", 0.5855, 0.7657, 0.5232], ["Mg", 0.8007, 0.6208, 0.4155], ["O", 0.8813, 0.9783, 0.8176], ["O", 0.3317, 0.9683, 0.552], ["Hf", 0.7417, 0.085, 0.4811], ["Hf", 0.1178, 0.5833, 0.4732], ["O", 0.9269, 0.2378, 0.6799], ["O", 0.9483, 0.359, 0.3256], ["Mg", 0.2233, 0.9757, 0.7906], ["Hf", 0.1619, 0.5083, 0.2914], ["O", 0.9808, 0.1091, 0.3293], ["O", 0.6049, 0.2647, 0.377], ["O", 0.5574, 0.0008, 0.5401], ["Hf", 0.2228, 0.086, 0.4338], ["O", 0.0429, 0.0278, 0.6253], ["O", 0.7925, 0.496, 0.343], ["O", 0.1293, 0.3452, 0.2473], ["O", 0.4654, 0.4033, 0.6704], ["Hf", 0.9892, 0.6491, 0.6094], ["O", 0.3707, 0.4635, 0.769], ["Hf", 0.3918, 0.5803, 0.5321], ["Hf", 0.0727, 0.4187, 0.6298], ["O", 0.7284, 0.1627, 0.748], ["Hf", 0.8465, 0.7862, 0.8282], ["Hf", 0.1788, 0.9892, 0.5808], ["O", 0.1901, 0.424, 0.3622], ["O", 0.467, 0.5719, 0.4527], ["O", 0.0028, 0.5193, 0.5418], ["O", 0.4911, 0.2465, 0.2788], ["O", 0.1656, 0.876, 0.655], ["O", 0.103, 0.6324, 0.7442], ["O", 0.3172, 0.6325, 0.8333], ["O", 0.9294, 0.463, 0.6545], ["Hf", 0.5918, 0.4737, 0.7443], ["O", 0.0244, 0.933, 0.4107], ["Hf", 0.5624, 0.6791, 0.3022], ["O", 0.3074, 0.705, 0.5159], ["Hf", 0.136, 0.262, 0.5157], ["O", 0.5836, 0.6458, 0.7209], ["O", 0.9948, 0.4251, 0.4253], ["Mg", 0.4907, 0.6847, 0.793], ["Hf", 0.2588, 0.2619, 0.7843], ["Hf", 0.0251, 0.9126, 0.6969], ["O", 0.5451, 0.1623, 0.6807], ["O", 0.2735, 0.4104, 0.5817], ["O", 0.4445, 0.6743, 0.6133], ["O", 0.4215, 0.0869, 0.4433], ["Hf", 0.7623, 0.2886, 0.6809], ["O", 0.6384, 0.5704, 0.2637], ["O", 0.3551, 0.3022, 0.4891], ["Hf", 0.6266, 0.7683, 0.4386], ["O", 0.0151, 0.8028, 0.5594], ["O", 0.965, 0.7792, 0.3244], ["O", 0.5394, 0.5295, 0.5577], ["O", 0.7956, 0.131, 0.8467], ["O", 0.3537, 0.9342, 0.7514], ["Hf", 0.3966, 0.5413, 0.6769], ["Mg", 0.3947, 0.1996, 0.6944], ["O", 0.7872, 0.1688, 0.3908], ["O", 0.1327, 0.0772, 0.5151], ["O", 0.3451, 0.1548, 0.6155], ["Hf", 0.891, 0.0738, 0.6266], ["Hf", 0.4422, 0.1129, 0.3405], ["O", 0.7841, 0.0184, 0.5548], ["Hf", 0.8757, 0.8919, 0.3483], ["Hf", 0.5059, 0.1121, 0.5952], ["O", 0.7294, 0.4282, 0.717], ["O", 0.4858, 0.9711, 0.3269], ["H", 0.0197, 0.1528, 0.2939], ["H", 0.967, 0.4596, 0.2131], ["H", 0.1931, 0.3356, 0.2243], ["H", 0.8954, 0.3033, 0.2948], ["H", 0.9619, 0.728, 0.9143], ["H", 0.1745, 0.0915, 0.8766], ["H", 0.7497, 0.1813, 0.8426], ["H", 0.3007, 0.6155, 0.8725]]}, "structure_after_r2scan": {"lattice_angstrom": [[11.424, 0.0, 0.0], [-5.712, 9.894, 0.0], [0.0, 0.0, 23.917]], "sites_fractional": [["W", 0.1699, 0.6688, 0.0629], ["Se", 0.8354, 0.3347, 0.9926], ["Se", 0.8345, 0.3334, 0.1317], ["W", 0.3355, 0.0018, 0.0624], ["Se", 0.003, 0.6676, 0.9942], ["Se", 0.0018, 0.6702, 0.1319], ["W", 0.1685, 0.1682, 0.0624], ["Se", 0.8341, 0.8356, 0.9931], ["Se", 0.8351, 0.8352, 0.1329], ["W", 0.3361, 0.5018, 0.0625], ["Se", 0.0018, 0.1679, 0.9924], ["Se", 0.0017, 0.1679, 0.1323], ["W", 0.5016, 0.8343, 0.0628], ["Se", 0.1696, 0.5022, 0.9925], ["Se", 0.1703, 0.5026, 0.1317], ["W", 0.5028, 0.3349, 0.0623], ["Se", 0.1681, 0.0013, 0.9925], ["Se", 0.1685, 0.0018, 0.1322], ["W", 0.6688, 0.6681, 0.0628], ["Se", 0.3357, 0.335, 0.9926], ["Se", 0.3359, 0.3347, 0.1322], ["W", 0.8347, 0.0015, 0.0627], ["Se", 0.5025, 0.6682, 0.9927], ["Se", 0.5024, 0.6681, 0.1329], ["W", 0.6676, 0.1671, 0.062], ["Se", 0.3355, 0.8348, 0.9927], ["Se", 0.3356, 0.8356, 0.1329], ["W", 0.8347, 0.5011, 0.0626], ["Se", 0.5017, 0.1681, 0.9922], ["Se", 0.502, 0.168, 0.1323], ["W", 0.0011, 0.8358, 0.0622], ["Se", 0.6693, 0.5023, 0.9924], ["Se", 0.6686, 0.5009, 0.1326], ["W", 0.0029, 0.335, 0.0623], ["Se", 0.6677, 0.9999, 0.9924], ["Se", 0.6681, 0.0014, 0.1325], ["O", 0.5453, 0.2767, 0.5456], ["O", 0.5671, 0.9331, 0.4446], ["O", 0.9887, 0.6631, 0.4374], ["Mg", 0.2037, 0.532, 0.7693], ["O", 0.7176, 0.2382, 0.6009], ["Hf", 0.3345, 0.4099, 0.4097], ["Hf", 0.7995, 0.3582, 0.4011], ["O", 0.7683, 0.6119, 0.7869], ["Mg", 0.4268, 0.3453, 0.5835], ["Hf", 0.545, 0.9956, 0.7231], ["Hf", 0.1189, 0.8048, 0.3807], ["O", 0.2429, 0.0019, 0.3567], ["O", 0.4448, 0.9108, 0.6468], ["O", 0.8907, 0.9867, 0.7119], ["O", 0.6883, 0.9924, 0.6627], ["O", 0.7939, 0.5561, 0.5791], ["O", 0.5187, 0.7605, 0.3702], ["O", 0.6097, 0.8914, 0.7701], ["Hf", 0.525, 0.2864, 0.4626], ["Hf", 0.5841, 0.8748, 0.5944], ["O", 0.4716, 0.4919, 0.3463], ["Hf", 0.379, 0.9007, 0.4812], ["O", 0.1635, 0.636, 0.6285], ["O", 0.7235, 0.2524, 0.4792], ["Hf", 0.7213, 0.6799, 0.5619], ["O", 0.2365, 0.1248, 0.8463], ["Hf", 0.2524, 0.7644, 0.6942], ["O", 0.7223, 0.8737, 0.2973], ["O", 0.0185, 0.5296, 0.2393], ["O", 0.3869, 0.2617, 0.3913], ["O", 0.735, 0.8163, 0.6206], ["O", 0.7136, 0.7044, 0.3741], ["O", 0.6548, 0.7437, 0.8488], ["O", 0.9527, 0.1978, 0.4753], ["Mg", 0.699, 0.836, 0.7039], ["O", 0.7852, 0.7341, 0.4822], ["O", 0.2073, 0.1063, 0.7318], ["O", 0.3662, 0.6856, 0.7232], ["O", 0.0826, 0.2691, 0.7879], ["O", 0.2651, 0.7566, 0.4166], ["O", 0.1899, 0.8996, 0.4636], ["Mg", 0.3621, 0.7735, 0.3436], ["Hf", 0.8931, 0.1302, 0.7707], ["Mg", 0.6496, 0.976, 0.3596], ["O", 0.027, 0.8526, 0.7776], ["Hf", 0.0011, 0.2539, 0.3921], ["O", 0.0167, 0.2474, 0.5828], ["Mg", 0.9495, 0.6137, 0.2923], ["O", 0.143, 0.6764, 0.3238], ["O", 0.917, 0.7168, 0.6754], ["O", 0.7888, 0.9497, 0.4129], ["O", 0.1515, 0.2224, 0.4245], ["Mg", 0.9895, 0.8277, 0.4827], ["O", 0.3627, 0.6396, 0.2835], ["O", 0.9447, 0.773, 0.894], ["Mg", 0.6961, 0.9301, 0.8463], ["Hf", 0.5915, 0.4227, 0.3163], ["O", 0.1943, 0.4374, 0.6923], ["Mg", 0.9106, 0.6017, 0.7392], ["Mg", 0.7674, 0.3864, 0.543], ["O", 0.453, 0.2885, 0.7722], ["O", 0.7077, 0.4508, 0.4527], ["O", 0.2116, 0.4545, 0.4806], ["O", 0.5864, 0.7668, 0.5244], ["Mg", 0.8006, 0.6212, 0.4158], ["O", 0.8801, 0.9768, 0.819], ["O", 0.3311, 0.97, 0.5523], ["Hf", 0.7411, 0.0868, 0.482], ["Hf", 0.1174, 0.5834, 0.4731], ["O", 0.9263, 0.2374, 0.6808], ["O", 0.9483, 0.3589, 0.3256], ["Mg", 0.2255, 0.9795, 0.7918], ["Hf", 0.1622, 0.5093, 0.2919], ["O", 0.9812, 0.1094, 0.3298], ["O", 0.6042, 0.2659, 0.3765], ["O", 0.5566, 0.0021, 0.5408], ["Hf", 0.2209, 0.0855, 0.4343], ["O", 0.0405, 0.0255, 0.6264], ["O", 0.7934, 0.4974, 0.3429], ["O", 0.1305, 0.349, 0.2456], ["O", 0.4647, 0.4039, 0.6707], ["Hf", 0.9875, 0.6469, 0.6094], ["O", 0.3738, 0.4656, 0.7705], ["Hf", 0.391, 0.5818, 0.5328], ["Hf", 0.0726, 0.4158, 0.6316], ["O", 0.7279, 0.1636, 0.7492], ["Hf", 0.8436, 0.7837, 0.8295], ["Hf", 0.1783, 0.9903, 0.5823], ["O", 0.1903, 0.4242, 0.3626], ["O", 0.4661, 0.5744, 0.4535], ["O", 0.0013, 0.5207, 0.541], ["O", 0.4885, 0.2466, 0.2792], ["O", 0.1691, 0.8811, 0.6569], ["O", 0.1022, 0.6336, 0.7444], ["O", 0.3158, 0.6332, 0.8345], ["O", 0.9274, 0.4608, 0.6535], ["Hf", 0.5901, 0.4737, 0.7442], ["O", 0.0226, 0.9321, 0.4116], ["Hf", 0.5634, 0.6798, 0.3033], ["O", 0.3069, 0.7064, 0.5162], ["Hf", 0.1342, 0.2623, 0.5163], ["O", 0.5829, 0.6464, 0.7208], ["O", 0.9935, 0.4246, 0.4257], ["Mg", 0.489, 0.6834, 0.7939], ["Hf", 0.2591, 0.2639, 0.785], ["Hf", 0.0259, 0.9137, 0.6988], ["O", 0.5448, 0.1624, 0.6811], ["O", 0.272, 0.4134, 0.5829], ["O", 0.444, 0.6762, 0.614], ["O", 0.4224, 0.0869, 0.4428], ["Hf", 0.7613, 0.2882, 0.6811], ["O", 0.6369, 0.5701, 0.2638], ["O", 0.3557, 0.3064, 0.4897], ["Hf", 0.6274, 0.7699, 0.4397], ["O", 0.018, 0.8031, 0.56], ["O", 0.9657, 0.7805, 0.324], ["O", 0.5383, 0.5312, 0.5592], ["O", 0.7934, 0.1297, 0.8477], ["O", 0.3542, 0.9357, 0.7526], ["Hf", 0.3966, 0.5432, 0.6772], ["Mg", 0.3943, 0.1998, 0.6954], ["O", 0.7867, 0.1695, 0.3912], ["O", 0.1354, 0.0799, 0.5164], ["O", 0.3446, 0.1563, 0.6164], ["Hf", 0.8896, 0.0724, 0.6273], ["Hf", 0.4407, 0.1133, 0.341], ["O", 0.7834, 0.0199, 0.5554], ["Hf", 0.8759, 0.8926, 0.349], ["Hf", 0.5047, 0.1133, 0.5958], ["O", 0.728, 0.4283, 0.7167], ["O", 0.4848, 0.9717, 0.3279], ["H", 0.0133, 0.1507, 0.2934], ["H", 0.9673, 0.4569, 0.2135], ["H", 0.2001, 0.3345, 0.2303], ["H", 0.8959, 0.3027, 0.2948], ["H", 0.9974, 0.7292, 0.8901], ["H", 0.1759, 0.0982, 0.8777], ["H", 0.7474, 0.1802, 0.843], ["H", 0.3016, 0.6084, 0.8732]]}, "definitions": "The barrier for holes is the channel's valence edge less the insulator's, and that for electrons is the insulator's conduction edge less the channel's. By our own rule, the glass's valence edge passes over one filled level for every 20 anions, which in oxides usually puts it 0.2 to 0.7 eV under the highest, and with nitrogen can put it further. Its conduction edge passes over up to as many empty levels that are spread over fewer than ten atoms.", "run_times": ["r²SCAN and HSE06 on the channel in our DFT code, 2 runs (3 to 12 atoms): 24 to 45 s each on 16 vCPUs (AMD EPYC, Intel Xeon).", "melt, quench and vibrations of the glass with PET-MAD, 6 runs (108 atoms): 838 to 2,374 s each on 4 vCPUs (AMD EPYC, Intel Xeon).", "r²SCAN relaxation of the glass in our DFT code, 6 runs (108 atoms): 96 to 877 s each on 16 vCPUs (AMD EPYC).", "levels of the glass in our DFT code, once with HSE06 and twice with dielectric-dependent PBE0, 6 runs (108 atoms): 447 to 866 s each on 16 vCPUs (AMD EPYC).", "melt and quench of the film with PET-MAD, 16 runs (139 atoms): 1,595 to 2,445 s each on 4 vCPUs (AMD EPYC).", "relaxation of the sheet on the film with PET-MAD and D3, 16 runs (175 atoms): 423 to 785 s each on 4 vCPUs (AMD EPYC).", "r²SCAN+rVV10 relaxation of the stack in our DFT code, 16 runs (175 atoms): 116 to 274 s each on 16 vCPUs (AMD EPYC, Intel Xeon)."]}